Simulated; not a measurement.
{"formula": "ErP3O9", "space_group": "Cc", "property": "effective masses", "method": {"name": "r²SCAN without spin–orbit coupling or phonons, as the bare bands' conductivity masses, averaged over each edge's carriers at 300 K", "program": "Our DFT code and BoltzTraP2 26.3.1"}, "notes": ["A carrier's mass is the harmonic mean over directions.", "The distance to the next band is the least at one k-point, among the states within 0.1 eV of the edge.", "Real 4f levels, which are left out, can lie within the gap, and then take the place of a band edge.", "Coordinates of k are in the reciprocal axes of the conventional cell.", "The remaining notes are on the crystal's structure and ground state.", "Er is calculated as trivalent, with its 4f electrons held in the core, so their moment and levels are left out. Its PAW file is pslibrary's, regenerated with an added f projector that was set by agreement with VASP.", "The gap in r²SCAN is usually too narrow, but the 4f levels that are left out, above all Pr's and Tb's, can really lie inside a wide gap, and make the real one narrower still."], "caution": "Some of these results are doubtful; see the notes after them.", "structure": {"cell": {"a": 14.116, "b": 6.709, "c": 10.02, "beta": 127.56}, "sites": [["Er", "4a", 0, 0.2335, 0], ["P", "4a", 0.1508, 0.4122, 0.8342], ["P", "4a", 0.2574, 0.0796, 0.7734], ["P", "4a", 0.3485, 0.3949, 0.664], ["O", "4a", 0.065, 0.3204, 0.856], ["O", "4a", 0.1023, 0.4876, 0.1717], ["O", "4a", 0.1361, 0.0094, 0.6298], ["O", "4a", 0.229, 0.4288, 0.479], ["O", "4a", 0.249, 0.2506, 0.8766], ["O", "4a", 0.3196, 0.1838, 0.7021], ["O", "4a", 0.3442, 0.0696, 0.3979], ["O", "4a", 0.3623, 0.453, 0.283], ["O", "4a", 0.4507, 0.3702, 0.6586]], "relaxed_in": "r²SCAN", "starting_structure": "a guess, made by putting other elements into another crystal's structure, and relaxing or resizing it with learned potentials"}, "values": {"electron_mass_mₑ": 0.55, "electron_density_of_states_mass_mₑ": 0.54, "effective_density_of_conduction_states_at_300_K_per_cm3": 1e+19, "conduction_bottom_at": "Γ", "distance_to_the_next_conduction_band_eV": 1.03, "hole_mass_mₑ": 7.5, "hole_masses_by_direction_mₑ": {"at 8° from c": 4.6, "at 8° from the normal to the bc plane": 7.5, "along b": 21}, "hole_density_of_states_mass_mₑ": 10, "effective_density_of_valence_states_at_300_K_per_cm3": 8.1e+20, "valence_top_at": "near k = (0.51, 0, −0.67)", "distance_to_the_next_valence_band_eV": 0.0}, "ground_state": {"method": "r²SCAN", "program": "our DFT code", "energy_above_hull_meV_per_atom": 11, "magnetic_order_without_4f_moments": "none"}, "notes_on_the_results": {"notes": ["The remaining notes are on the crystal's structure and ground state.", "The crystal lies 11 meV per atom above another structure of this formula, one from the Materials Project in space group P2_1/m."], "on_the_method": {"known_error": "We have no test on bands as narrow as its holes', whose masses depend strongly on the functional, and whose real carriers often hop as small polarons."}}, "run_times": {"this_property": ["Our DFT code, r²SCAN single point with band energies, 6 runs (26 atoms, 30 k-points): from 9 s (bands at 46 k-points) to 90 s (bands at 259 k-points) on 16 vCPUs, summing to 4.0 min.", "Our DFT code, r²SCAN single point with band energies (26 atoms, 30 k-points, bands at 1 k-point): 35 s on 4 vCPUs (Intel Xeon).", "BoltzTraP2, band interpolation and Boltzmann transport (26 atoms, 8 bands, 572 irreducible k-points): 18 s on 4 vCPUs (AMD EPYC).", "Together these used 68 vCPU-minutes."]}}